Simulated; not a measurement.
{"formula": "Ba6RhPd", "space_group": "C2/m", "property": "Bader charges", "method": {"name": "r²SCAN+rVV10, with Bader's analysis of the density", "program": "our DFT code", "known_error": "In our tests on over 100 crystals, our DFT code's and VASP's mean charges of an element differed by 0.01 e in the median, and by about 0.3 e at most, in perchlorates, where our DFT code's match a calculation with all the electrons."}, "notes": ["Sites are numbered by element in the order of the structure's list, and are given only where an element's atoms differ by 0.05 e or more.", "A Bader charge is not an oxidation state: in a salt it's usually smaller, and in an alloy it also counts how the atoms share the space.", "Our own script averages the atoms' charges, and gives any maximum of the density on a bond between two like atoms of a non-metal or metalloid to those atoms.", "Electrons between the atoms, as in an electride, count as an atom's unless the density has a maximum there."], "structure": {"cell": {"a": 7.733, "b": 13.521, "c": 7.723, "beta": 107.87}, "sites": [["Ba", "4i", 0.2482, 0, 0.7585], ["Ba", "8j", 0.2396, 0.1554, 0.246], ["Rh", "2a", 0, 0, 0], ["Pd", "2d", 0, 0.5, 0.5]], "relaxed_in": "r²SCAN+rVV10", "starting_structure": "a calculated one from the Open Quantum Materials Database"}, "values": {"mean_charges_e": {"Ba": 0.6, "Rh": -1.93, "Pd": -1.68}, "charges_of_unlike_sites_e": {"Ba1": 0.39, "Ba2": 0.71}, "mean_basin_volumes_Å3": {"Ba": 49.6, "Rh": 42.9, "Pd": 44.0}}, "ground_state": {"method": "r²SCAN+rVV10", "program": "our DFT code", "energy_above_hull_meV_per_atom": 7, "magnetic_order": "none"}, "run_times": {"this_property": ["Our DFT code, r²SCAN+rVV10 single point with Bader charges (8 atoms, 294 k-points): 21 s on 16 vCPUs (AMD EPYC)."]}}